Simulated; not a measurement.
{"formula": "Ca2VWO6", "space_group": "P2_1/c", "property": "electronic permittivity and Born charges", "method": {"name": "HSE06 perturbation theory, with the ions held, on the structure from r²SCAN+U (U = 1 eV on V and 3 eV on W), in its magnetic order", "program": "dft", "known_error": "In our tests of HSE06 on 15 magnetic insulators, beside four in which it gave no value or didn't finish, the electronic permittivity was typically 6% from the measured one, and no crystal's mean error was much over 10%, except in two compounds of Eu, whose values were 20 and 51% too high."}, "notes": ["The indices and the reflectance, at normal incidence, hold well below the gap and above the vibrations, and the polarisability is by Clausius and Mossotti's relation. A single permittivity is a mean over directions, and the single index and the reflectance follow from the mean electronic permittivity. The principal indices are listed lowest first, and the birefringence is their spread.", "Tensors have x along a and y in the plane of a and b, and a Born tensor is that of the atom at its site's listed position, with a row for each direction of the field. An element's sites are numbered in the structure's order.", "The structure's stability wasn't tested in HSE06.", "The values leave out spin–orbit coupling.", "The remaining notes are on the crystal's structure and ground state.", "In our tests on oxides, the gap in r²SCAN with a U missed measured ones by 0.5 eV on average, and was about as often too wide as too narrow.", "r²SCAN+U can choose the wrong magnetic order, or give one to a crystal that really has none."], "caution": "Some of these results are doubtful; see the notes after them.", "values": {"electronic_permittivity": 6.98, "refractive_index": 2.64, "principal_refractive_indices": [2.602, 2.644, 2.681], "birefringence": 0.078, "reflectance_below_the_gap": 0.203, "electronic_polarisability_Å3_per_formula_unit": 18.5, "electronic_permittivity_tensor": [[6.78, 0, 0.05], [0, 6.99, 0], [0.05, 0, 7.18]], "born_charges_e": [{"site": "Ca", "mean": 2.52, "tensor": [[2.56, 0.11, 0.12], [0.19, 2.51, -0.01], [-0.08, 0.17, 2.5]]}, {"site": "V", "mean": 1.25, "tensor": [[1.28, -0.37, 0.6], [0.36, 1.28, 0], [-0.61, -0.23, 1.18]]}, {"site": "W", "mean": 8.52, "tensor": [[8.47, 0.84, 1.25], [-0.77, 8.54, -0.03], [-1.09, -0.47, 8.54]]}, {"site": "O1", "mean": -2.45, "tensor": [[-3.34, 0.81, -0.67], [1.47, -2.37, 0.52], [-0.15, 0.09, -1.64]]}, {"site": "O2", "mean": -2.48, "tensor": [[-2.29, -1.51, -0.67], [-0.96, -3.51, -0.81], [-0.1, -0.32, -1.64]]}, {"site": "O3", "mean": -2.47, "tensor": [[-1.8, 0, 0.29], [0.12, -1.54, 0.19], [1.17, 0.51, -4.07]]}]}, "structure": {"cell": {"a": 5.411, "b": 5.575, "c": 9.422, "beta": 124.83}, "sites": [["Ca", "4e", 0.2368, 0.0518, 0.7482], ["V", "2a", 0, 0, 0], ["W", "2d", 0.5, 0, 0.5], ["O", "4e", 0.1685, 0.1943, 0.4571], ["O", "4e", 0.2606, 0.7151, 0.4518], ["O", "4e", 0.3469, 0.0274, 0.259]], "relaxed_in": "r²SCAN+U (U = 1 eV on V and 3 eV on W)", "starting_structure": "a calculated one from the Materials Project"}, "ground_state": {"method": "r²SCAN+U", "program": "dft", "energy_above_hull_meV_per_atom": 2, "magnetic_order": "antiferromagnetic"}, "notes_on_the_results": {"notes": ["Where the gap without exact exchange is narrow or closed, as it is here, HSE06's electronic permittivity can be far off.", "The remaining notes are on the crystal's structure and ground state.", "The lowest calculated mixture of competing phases rests on the fitted energy of W, with which that metal's compounds are usually off by 0.1 eV for each of its atoms, and seldom by over 0.3. Alloys and other metal-rich compounds of W are left out in r²SCAN+U, and one of them might lower the mixture."]}, "run_times": {"this_property": ["HSE06 single point (20 atoms, 36 k-points, spin-polarised): 1.8 min on 16 vCPUs (Intel Xeon).", "HSE06 DFPT permittivity and Born charges with their ground state (20 atoms, 36 k-points, further k-points of its own for the field's response, spin-polarised): 46 min on 32 vCPUs (Intel Xeon).", "Together these used 25 vCPU-hours."]}}